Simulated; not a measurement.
{"property": "capture of carriers at a defect's level", "host": "wurtzite GaN", "formula": "GaN", "space_group": "P6_3mc", "defect": "an interstitial W", "symbol": "W_i", "level": "(+3/+2)", "method": "Every value is calculated by DFT, and not measured, in our plane-wave PAW DFT code. Each is under its method's name: the screened hybrid HSE06; DD-r²SCAN, which is r²SCAN with a share of 1/ε∞ = 0.184 of unscreened exact exchange; the middle-range hybrid HISS; or plain r²SCAN, whose gap is too narrow. The cell has 156 sites, on r²SCAN's lattice, with one mean-value k-point and smooth cutoffs centred on 480 eV (HSE06 and HISS) and 510 eV (DD-r²SCAN and r²SCAN). Each charge's start came from a search of many sites, shapes and spins in r²SCAN and HSE06. HSE06 relaxed those starts. To find two states that a downhill path joins, one charge's structure is then given the other charge and relaxed. Each method relaxed both states at those spins, and followed each along the line through the minima, with closed shells kept unpolarised. Lower electronic states were searched for at both minima's structures, and not at the other points. The points take a looser SCF tolerance than the default, which moved a test's energy by under 0.2 meV. Where the carrier leaves its orbital on the defect, the difference of the two curves is extended as a straight line. Levels have Kumagai and Oba's correction (Phys. Rev. B 89, 195205), and count from that method's own band edges. The ions beyond the cell are added, as a second vibration that a point charge displaces, to the relaxation energies, Huang–Rhys factors, light, barriers and cross-sections. Cross-sections follow Alkauskas, Yan and Van de Walle (Phys. Rev. B 90, 075202), on each method's anharmonic curves. All take HSE06's electron–phonon coupling with the bands within 26 meV of the edge, uncorrected for the cell's charge, and a point charge's Sommerfeld factor at HSE06's harmonic mean mass. That analysis is by our own code. There is no spin–orbit coupling, dispersion term, vibrational entropy or narrowing of the gap by vibrations.", "lab_check": {"result": "This kind missed most of the marks that were set before it was compared with measurements. Only its levels passed. The figures are HSE06's, mostly for Si, Ge and GaN, and no gate oxide or silicon nitride was checked.", "levels": "Passed in HSE06 and DD-r²SCAN, and missed in the other two. 55 of 57 were found, and missed by 0.13 eV on average (10% of the gap), and by up to 0.67. DD-r²SCAN's missed by 0.13, HISS's by 0.18 and r²SCAN's by 0.28. Differences within a host missed by 0.14 eV, which is 90% of their mean size, though those over 0.2 eV had the right sign in 93% of pairs. The only three in oxides (Ga₂O₃ and ZnO) were all about 0.4 eV too shallow (34 to 71% of their depth). HSE06's gaps of GaN and AlN are 8% too narrow, and the other hybrids' 5 to 16% too wide. Oxides' gaps may be further off.", "relaxation_energies": "Missed. 20 were too large by 0.17 eV on average (53% of the measured mean), as an offset and not a factor, and the other hybrids' were larger still. In GaN about 0.07 eV of that comes from how the measured ones are defined. Changes within a host were good to 28%, and those over 0.1 eV had the right sign in 96% of pairs. Ten phonon energies were 37% too low, largely as they leave out the ions beyond the cell.", "light": "Missed. All 16 energies were too low, by 0.45 eV on average (17%; DD-r²SCAN's missed by 12% and HISS's by 11%) and by up to 1.3 in ZnO, though changes over 0.2 eV within a host all had the right sign. Ten widths in GaN were within 11% on average, but their order was unreliable.", "cross_sections": "Missed badly. 30 of 44 got a value. The 16 that release under three times their relaxation energy were off by a median factor of 10, and by up to 10⁵. The other 14 were off by a median factor of about 6,000, and by up to 10¹⁰ or more, nearly all too low, as were all 7 at attractive centres.", "barriers": "Missed. The cross-sections' own had a value for only 11, which missed by 0.02 eV on average, or as much as their size. Of the 16 classical barriers on the curves, 8 were under 0.1 eV, and the rest were 0.12 to 2.3 eV. So a high barrier or a small cross-section here doesn't show that the real capture is slow."}, "known_error": "A random sample, of 69 levels of 25 defects, was repeated in HSE06 in a cell about twice as large, at one k-point. In gaps over 2 eV the levels moved by 0.3% of the gap on average, the relaxation energies by 1.5% of their mean and the barriers by 5% of theirs. In narrower gaps those were 1.3%, 7% and 27%, the last mostly in a few cases. Cross-sections typically moved under twofold, but at worst by over 10⁵ (in Ge). By the later, fuller set of those repeats, about one in nine distances between the minima, and one in seven Huang–Rhys factors, moved by 10% or more. Searching 26 crossings in all coordinates changed their barriers by about 20% of their mean, and lowered 5 by over 0.1 eV. In a small cell, VASP's HSE06 repeated 172 sums of the two relaxation energies to 0.3% of their mean in the wider gaps, and to 0.5% in the narrower. In one more it ended in another electronic state, and was 55% higher. A barrier that rests on an extended curve is rough. Searching 47 defects again, with three times the random moves, found a state that was over 0.1 eV lower at 5 of their 154 stable charges (3%), all in oxides.", "definitions": "Q is the mass-weighted distance along the straight line from the higher charge's minimum (x = 0) to the lower's (x = 1). A charge's relaxation energy is its energy at the other's structure above its own minimum. Its phonon energy is from the cell's curvature along Q about that minimum, and its Huang–Rhys factor counts the phonons in its relaxation. A barrier on the curves is the least classical energy at which the two states meet, with the carrier at its band's edge. Tunnelling or a crossing off the line can make a real activation energy far lower, and a repulsive centre's field adds to it. Marcus's is (released − λ)²/4λ, for the mean relaxation energy λ, where the two are within twofold. A capture is inverted if it releases more than the final charge's relaxation energy. Light's energies are vertical ones, between the level and that band's edge. They're given where they lie in the gap and both charges keep the carrier on the defect, and don't show that it glows. A width is at half height, for a Gaussian. It takes one vibration along the line for all those in the cell, and so is narrower than they would give wherever soft and stiff ones both take part. A cross-section is for direct capture by many phonons alone, into one final structure, and is the coefficient over √(3kT/m), with the density-of-states mass. It leaves out capture through excited or hydrogen-like states, other vibrations, Auger capture and light, so a real one can be far larger. The carrier is taken to be in its band, though many oxides trap holes by themselves. A host's atom between the sites, with an empty site beside it, has sometimes just swung aside by about 1 Å, with its bonds whole. A small v is a vacancy.", "notes_with_values_in_HSE06_unless_they_name_another_method": ["Some of these results are doubtful; see the notes after them."], "band_gap_eV": {"HSE06": 3.21, "DD-r²SCAN": 3.69, "HISS": 4.06, "r²SCAN": 2.36}, "level_above_valence_band_eV": {"HSE06": 2.1, "DD-r²SCAN": 2.24, "HISS": 2.38, "r²SCAN": 1.57}, "distance_between_the_minima_u½Å": {"HSE06": 3.86, "DD-r²SCAN": 4.21, "HISS": 4.68, "r²SCAN": 3.71}, "longest_move_of_an_atom_Å": {"HSE06": 0.23, "DD-r²SCAN": 0.25, "HISS": 0.28, "r²SCAN": 0.21}, "part_of_each_relaxation_energy_from_ions_beyond_the_cell_eV": 0.14, "states": [{"charge": 3, "net_spin_μB": 1, "structure_in_HSE06": "One W lies 0.52 Å from a 4-fold site of Ga, with 5 N at 1.97 to 2.50 Å and 1 Ga at 2.41 Å. One Ga lies between the sites, with 3 N at 1.94 to 1.95 Å, 1 W at 2.41 Å and 5 Ga at 2.48 to 2.56 Å. Those two atoms are 2.41 Å apart.", "relaxation_energy_eV": {"HSE06": 0.73, "DD-r²SCAN": 0.77, "HISS": 0.85, "r²SCAN": 0.67}, "phonon_energy_meV": {"HSE06": 19, "DD-r²SCAN": 18, "HISS": 18, "r²SCAN": 19}, "Huang_Rhys_factor": {"HSE06": 33.0, "DD-r²SCAN": 36.0, "HISS": 41.0, "r²SCAN": 30.0}}, {"charge": 2, "net_spin_μB": 2, "structure_in_HSE06": "One W lies 0.30 Å from a 4-fold site of Ga, with 4 N at 2.02 to 2.26 Å and 1 Ga at 2.38 Å. One Ga lies between the sites, with 3 N at 1.93 to 2.05 Å, 1 W at 2.38 Å and 5 Ga at 2.42 to 2.51 Å. Those two atoms are 2.38 Å apart.", "relaxation_is_a_rough_one_from_an_extended_curve_in": "r²SCAN", "relaxation_energy_eV": {"HSE06": 0.57, "DD-r²SCAN": 0.62, "HISS": 0.71, "r²SCAN": 0.51}, "phonon_energy_meV": {"HSE06": 17, "DD-r²SCAN": 16, "HISS": 16, "r²SCAN": 16}, "Huang_Rhys_factor": {"HSE06": 27.0, "DD-r²SCAN": 31.0, "HISS": 36.0, "r²SCAN": 24.0}}], "electron_capture": {"reaction": "W_i(+3) + e⁻ → W_i(+2)", "centre": "attractive", "energy_released_eV": {"HSE06": 1.11, "DD-r²SCAN": 1.45, "HISS": 1.68, "r²SCAN": 0.8}, "barrier_rests_on_an_extended_curve_in": "HSE06, DD-r²SCAN, HISS and r²SCAN", "barrier_on_the_curves_eV": {"r²SCAN": 0.05}, "Marcus's_barrier_eV": {"HSE06": 0.08, "DD-r²SCAN": 0.2, "HISS": 0.26, "r²SCAN": 0.02}, "emitted_light_eV": {"HSE06": 0.54, "DD-r²SCAN": 0.83, "HISS": 0.98}, "its_width_at_0_K_eV": {"HSE06": 0.31, "DD-r²SCAN": 0.32, "HISS": 0.33}, "absorbed_light_that_frees_the_carrier_eV": {"HSE06": 1.84, "DD-r²SCAN": 2.22, "HISS": 2.53, "r²SCAN": 1.47}, "doubts_on_the_cross_section": "With the coupling at W_i(+3) instead, HSE06 gives 3.7e-15 cm². A value over 2.1e-13 cm² passes what s-wave scattering allows at 300 K, so it only shows that the capture is very fast.", "direct_multiphonon_cross_section_at_300_K_cm²": {"HSE06": 5.5e-14, "DD-r²SCAN": 8.8e-16, "HISS": 8.3e-17, "r²SCAN": 8.2e-13}, "its_range_among_the_hybrids_in_decades": 2.8, "in_HSE06": {"coupling_eV_per_u½Å": 0.077, "coupling_taken_at": "W_i(+2)", "Sommerfeld_factor_at_300_K": 22.0, "coefficient_at_300_K_cm³_per_s": 1.4e-06, "cross_section_cm²": {"150 K": 5.2e-14, "450 K": 7.3e-14}, "its_activation_energy_near_300_K_eV": 0.01}}, "hole_capture": {"reaction": "W_i(+2) + h⁺ → W_i(+3)", "centre": "repulsive", "energy_released_eV": {"HSE06": 2.1, "DD-r²SCAN": 2.24, "HISS": 2.38, "r²SCAN": 1.57}, "barrier_rests_on_an_extended_curve_in": "HSE06, DD-r²SCAN, HISS and r²SCAN", "Marcus's_barrier_eV": {"HSE06": 0.82, "DD-r²SCAN": 0.86, "HISS": 0.82, "r²SCAN": 0.41}, "emitted_light_eV": {"HSE06": 1.38, "DD-r²SCAN": 1.47, "HISS": 1.52, "r²SCAN": 0.9}, "its_width_at_0_K_eV": {"HSE06": 0.36, "DD-r²SCAN": 0.36, "HISS": 0.37, "r²SCAN": 0.36}, "absorbed_light_that_frees_the_carrier_eV": {"HSE06": 2.68, "DD-r²SCAN": 2.86, "HISS": 3.08}, "doubts_on_the_cross_section": "A point charge overstates the repulsion of so heavy or weakly screened a carrier.", "direct_multiphonon_cross_section_at_300_K_cm²": {"HSE06": "under 1e-24", "DD-r²SCAN": "under 1e-24", "HISS": "under 1e-24", "r²SCAN": 6.4e-24}, "in_HSE06": {"coupling_eV_per_u½Å": 0.0016, "coupling_taken_at": "W_i(+3)", "Sommerfeld_factor_at_300_K": 7.2e-05}}, "agreement_between_methods": {"the_level_lies": {"in the gap's upper half": "HSE06, DD-r²SCAN, HISS and r²SCAN"}, "the_lower_barrier_on_the_curves_is": {"the electron's": "HSE06, DD-r²SCAN, HISS and r²SCAN"}, "the_electron's_capture_is": {"inverted": "HSE06, DD-r²SCAN, HISS and r²SCAN"}, "the_hole's_capture_is": {"inverted": "HSE06, DD-r²SCAN, HISS and r²SCAN"}, "range_of_λ_among_the_hybrids_as_percent_of_its_mean": 18}, "atoms_in_HSE06": {"orbital_that_takes_the_carrier": "By Löwdin's projections at x = 0.5 and one k-point, which can make like atoms differ, it has 45% on W1 (mostly d), 11% on Ga1 (mostly s) and 7% on N4 (mostly p), and 3% on the half of the atoms that is furthest from the defect.", "bonds_and_near_distances_that_change_most_Å_from_+3_to_+2": ["N7–W1 2.478 → 2.865", "N1–W1 2.498 → 2.264", "N7–Ga6 2.183 → 2.024", "N1–Ga1 1.936 → 2.055", "Ga3–N2 2.111 → 2.220", "Ga2–N3 2.113 → 2.222"], "columns": "atom | place at x = 0, in Å from the defect's middle | move to x = 1, in Å | moments at x = 0 and 1, in μB | Bader charges likewise", "nearest_atoms": ["W1 | -0.72 0.41 -0.87 | 0.01 0.00 0.23 | 0.82 1.41 | 1.89 1.77", "Ga1 | 0.72 -0.41 0.87 | 0.14 -0.08 0.03 | -0.01 0.05 | 1.15 0.90", "N1 | -0.83 0.48 1.62 | 0.01 -0.01 -0.01 | -0.01 0.02 | -1.64 -1.65", "N2 | 0.79 -2.23 1.57 | 0.02 -0.04 0.06 | 0.00 0.00 | -1.70 -1.69", "N3 | 2.33 0.43 1.58 | 0.05 0.00 0.06 | 0.00 0.00 | -1.69 -1.69", "N4 | -2.42 1.39 -0.96 | -0.05 0.03 -0.06 | 0.00 0.05 | -1.63 -1.69", "N5 | -0.80 -1.55 -1.14 | -0.05 0.00 0.01 | 0.04 0.07 | -1.62 -1.64", "N6 | 0.95 1.46 -1.14 | -0.02 0.05 0.01 | 0.04 0.07 | -1.63 -1.64", "N7 | -0.76 0.44 -3.35 | -0.02 0.01 -0.16 | 0.00 0.00 | -1.70 -1.70", "Ga2 | 2.55 0.50 -0.52 | -0.05 0.00 -0.06 | 0.01 0.03 | 1.66 1.65", "Ga3 | 0.84 -2.46 -0.53 | -0.03 0.05 -0.06 | 0.01 0.03 | 1.66 1.65", "Ga4 | 0.76 1.56 2.39 | 0.02 -0.02 -0.02 | 0.01 0.01 | 1.64 1.64", "Ga5 | -0.98 -1.44 2.38 | 0.03 -0.01 -0.02 | 0.01 0.01 | 1.64 1.64", "Ga6 | -0.78 0.45 -5.53 | -0.01 0.00 0.00 | 0.00 0.00 | 1.68 1.69"]}, "curves_in_HSE06": {"columns": "x | Q in u½Å | the cell's energy in eV above its own minimum, of W_i(+3) | of W_i(+2). Brackets mark a point that the curve leaves out, as one charge's electrons are changing their state there or before it, and a dash one that wasn't obtained.", "points": ["-1.64 | -6.33 | 2.678 | –", "-1.30 | -5.03 | 1.465 | –", "-0.92 | -3.56 | 0.647 | (1.467)", "-0.48 | -1.87 | 0.158 | (0.879)", "0.00 | 0.00 | 0.000 | 0.428", "0.25 | 0.97 | 0.039 | 0.250", "0.50 | 1.93 | 0.150 | 0.115", "0.75 | 2.90 | 0.333 | 0.030", "1.00 | 3.86 | 0.583 | 0.000", "1.54 | 5.96 | 1.352 | 0.161", "2.04 | 7.87 | (2.211) | 0.631", "2.50 | 9.65 | – | 1.452", "2.92 | 11.27 | – | 2.671"]}, "host_crystal": {"primitive_cell_Å": ["3.1839 0.0000 0.0000", "-1.5920 2.7574 0.0000", "0.0000 0.0000 5.1846"], "supercell_matrix": [[3, -1, 1], [-2, -3, 2], [1, -2, -2]], "nearest_image_Å": 12.6, "means_over_directions_in_r²SCAN": {"optical_permittivity": 5.43, "static_permittivity": 9.95, "mean_longitudinal_optical_phonon_meV": 91}, "masses_of_one_band_and_valley_in_HSE06": {"electron": {"density_of_states": 0.2, "harmonic_mean": 0.2}, "hole": {"density_of_states": 1.4, "harmonic_mean": 0.51}}}, "notes_on_the_results": {"notes_with_values_in_HSE06_unless_they_name_another_method": ["In W_i(+3) the added W has taken a site of Ga, and the atom between the sites is the Ga that it ousted.", "This W_i(+2) lies 0.42 eV above the lowest that was found at that charge, and so is metastable. The level between the two charges' lowest states is at 1.69 eV from the valence band's edge.", "In W_i(+2) the added W has taken a site of Ga, and the atom between the sites is the Ga that it ousted."]}, "run_times": ["HSE06 relaxation and search for lower electronic states in our DFT code, 4 runs (157 atoms): 23 to 51 s each on one H100.", "HSE06 in our DFT code: both charges' relaxations, the points of both curves, and the searches for lower electronic states (157 atoms): 239 s on one H100.", "HSE06 relaxation of the perfect supercell, and band edges in the primitive cell, in our DFT code (156 atoms): 19 s on one H200.", "HSE06 electron–phonon couplings with the band edges in our DFT code (157 atoms): 165 s on one H100.", "DD-r²SCAN in our DFT code: both charges' relaxations, the points of both curves, and the searches for lower electronic states (157 atoms): 276 s on one H100.", "DD-r²SCAN relaxation of the perfect supercell, and band edges in the primitive cell, in our DFT code (156 atoms): 17 s on one H200.", "HISS in our DFT code: both charges' relaxations, the points of both curves, and the searches for lower electronic states (157 atoms): 284 s on one H100.", "HISS relaxation of the perfect supercell, and band edges in the primitive cell, in our DFT code (156 atoms): 28 s on one H200.", "r²SCAN in our DFT code: both charges' relaxations, the points of both curves, and the searches for lower electronic states (157 atoms): 1,673 s on 32 vCPUs (Intel Xeon).", "r²SCAN relaxation of the perfect supercell, and band edges in the primitive cell, in our DFT code (156 atoms): 12 s on one H200."]}